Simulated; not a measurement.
{"formula": "Fe7Rh", "space_group": "Im-3m", "property": "orbital make-up of the electronic states", "method": {"name": "r²SCAN, with Löwdin's projections of the states", "program": "our DFT code", "known_error": "In our tests on 61 crystals, our DFT code and VASP agreed within 0.05 eV on a centre and 1 point on a share nine times in ten, but another choice of orbitals often changes a share by 10 to 60% of itself, and typically moves a centre by 0.1 eV, or by 0.3 for an early metal's d and 0.7 for a metal's p."}, "notes": ["Our DFT code projects the states on free atoms' orbitals, made orthogonal by Löwdin's method, and our own script averages over energy, so counts and shares are approximate.", "A shell's centre is the mean energy of the middle 80% of its filled states, over all its element's atoms, and its marks are the means around their 10% and 90% points. Its count includes its share of the bonds, so a formally empty shell has one too.", "Energies are from the Fermi level, and states are counted down to −12 eV. A shell may have gaps between its marks, so its centre is a mean and needn't be a level. Weight in a distant band can pull a mark far out, and the centre too.", "Densities of states are of both spins, and are converged to about 5%, except beside narrow peaks and in dips. Those at the Fermi level are averaged over about 0.1 eV, so beside a steep edge they take in its tail.", "The rest of the states lies in shells that aren't named, such as most elements' outer s, or in no orbital, as between the atoms. Most metals' empty p shells aren't projected on, so their neighbours' counts and shares take in part of that weight.", "The remaining notes are on the crystal's structure and ground state.", "r²SCAN puts the magnetic metals Cr, Fe and Co too low in energy beside many of their compounds, so one that has been made can seem unstable, most of all where that element is among its competing phases.", "r²SCAN can give a metal moments that are too large, or that the real one lacks, and can choose the wrong order."], "caution": "The crystal's structure or ground state is in some doubt; see the notes after the results.", "values": {"filled_shells": {"Fe 3d": {"electrons_per_atom": 6.7, "centre_eV": -2.44, "lower_mark_eV": -4.6, "upper_mark_eV": -0.7}, "Rh 4d": {"electrons_per_atom": 8.4, "centre_eV": -3.22, "lower_mark_eV": -5.2, "upper_mark_eV": -1.1}}, "states_at_the_fermi_level_per_eV_per_atom": 0.75, "mean_states_per_eV_per_atom_in_ranges_from_the_fermi_level": {"−1.5 to 0 eV": 1.38, "−0.3 to 0 eV": 0.82, "0 to 0.3 eV": 0.41, "0 to 1.5 eV": 0.55}, "shares_at_the_fermi_level_percent": {"Fe 3d": 85, "Rh 4d": 4, "the rest": 11}, "states_at_the_fermi_level_per_eV_per_atom_of_its_element": {"Fe 3d": 0.73, "Rh 4d": 0.25}}, "structure": {"cell": {"a": 5.794}, "sites": [["Fe", "6b", 0, 0.5, 0.5], ["Fe", "8c", 0.25, 0.25, 0.25], ["Rh", "2a", 0, 0, 0]], "relaxed_in": "r²SCAN", "starting_structure": "a calculated one, made by putting other elements into a structure from the Materials Project or the Crystallography Open Database and relaxing it with the learned potential PET-OMat"}, "ground_state": {"method": "r²SCAN", "program": "our DFT code", "energy_above_hull_meV_per_atom": 7, "magnetic_order": "ferromagnetic"}, "notes_on_the_results": {"notes": ["Within 1.5 eV of the Fermi level the density of states, per eV and atom and averaged over about 0.1 eV, is highest (2.19) at −1.00 eV. It stays above half of that from −2.38 to −0.48 eV, which reaches beyond those 1.5 eV. Within 1.5 eV of the Fermi level it is lowest (0.27) at +0.30 eV.", "The remaining notes are on the crystal's structure and ground state.", "The ground state leaves out spin–orbit coupling, which is strong on Rh, and can change or remove the moments, and with them the order and any gap."]}, "run_times": {"this_property": ["Our DFT code, r²SCAN single point with density of states (8 atoms, 9×9×9 k-mesh, 16×16×16 k-mesh for the density of states, spin-polarised): 15 s on 16 vCPUs (AMD EPYC)."]}}